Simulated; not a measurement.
{"formula": "In3AlCl6", "space_group": "Cmc2_1", "property": "relaxed structure and formation energy", "method": {"name": "r²SCAN+rVV10", "program": "dft", "known_error": "On crystals of molecules or chains in our tests, it missed measured formation enthalpies by 0.07 eV per atom and volumes by 3% on average. Its competing phases and elements may have used any of our builds. Put on one zero, their energies agreed within 0.13 meV per atom in nine of ten, but about one magnetic run in fifty ended in another state."}, "notes": ["The hull is built from a list of measured and predicted phases of these elements, in the same method. Most of those were relaxed by a learned potential and then loosely by DFT, which in a few left the potential's cell as it was.", "A label such as In1 counts that element's sites, in the structure's order.", "The formation energy is relative to fcc In, fcc Al and Cl₂ molecules.", "The gap of a halide in r²SCAN+rVV10 is typically 25 to 35% too narrow, by our tests."], "caution": "Some of these results are doubtful; see the notes after them.", "structure": {"cell": {"a": 10.649, "b": 15.989, "c": 7.307}, "sites": [["In", "4a", 0, 0.095, 0], ["In", "8b", 0.1733, 0.4075, 0.0433], ["Al", "4a", 0, 0.2868, 0.5818], ["Cl", "4a", 0, 0.2384, 0.3109], ["Cl", "4a", 0, 0.4218, 0.57], ["Cl", "8b", 0.1656, 0.2467, 0.7252], ["Cl", "8b", 0.1784, 0.0137, 0.2739]], "relaxed_in": "r²SCAN+rVV10", "before_relaxation": {"source": "a calculated one from the Alexandria database", "space_group": "Cmc2_1", "cell": {"a": 11.893, "b": 15.977, "c": 7.65}, "sites": [["In", "4a", 0, 0.0953, 0], ["In", "8b", 0.2019, 0.4086, 0.0143], ["Al", "4a", 0, 0.3059, 0.5741], ["Cl", "4a", 0, 0.289, 0.2957], ["Cl", "4a", 0, 0.4383, 0.6406], ["Cl", "8b", 0.1484, 0.2503, 0.6895], ["Cl", "8b", 0.1578, 0.0047, 0.2625]]}}, "values": {"formation_energy_eV_per_atom": -1.328, "energy_above_hull_meV_per_atom": 42, "cohesive_energy_eV_per_atom": 3.28, "band_gap_eV": 2.71, "gap_is_direct": true, "least_direct_gap_eV": 2.71, "density_g_per_cm3": 3.12, "volume_Å3_per_atom": 31.1, "magnetic_order": "none", "dimensions_of_bonding": 1, "is_polar": true, "nearest_neighbours_Å": {"Al–Cl": 2.12, "In–Cl": 2.82}, "neighbours": {"In1": "7 Cl at 3.05 to 3.61 Å", "In2": "4 Cl (2 at 2.82 to 2.87 and 2 at 3.29 to 3.30 Å, the nearest two 81° apart) [InCl₄, all to one side, with angles of 78 to 153°; 1 more Cl at 3.47 Å]", "Al": "4 Cl (1 at 2.12, 2 at 2.15 and 1 at 2.16 Å) [AlCl₄ tetrahedron]", "Cl1": "1 Al at 2.12 Å and 1 In at 3.23 Å (Al–Cl–In 156°)", "Cl2": "1 Al at 2.16 Å and 2 In at 3.30 Å", "Cl3": "1 Al at 2.15 Å and 3 In (1 at 3.29, 1 at 3.47 and 1 at 3.61 Å)", "Cl4": "4 In at 2.82 to 3.06 Å"}, "shortest_distances_of_other_pairs_Å": {"In–In": 3.69}, "lowest_mixture_of_other_formulas": [{"formula": "InAlCl4", "space_group": "P2_1/c", "share_of_atoms": 0.6, "formation_energy_eV_per_atom": -1.61, "structure_is_by_analogy": true}, {"formula": "In7Cl9", "space_group": "Pa-3", "share_of_atoms": 0.356, "formation_energy_eV_per_atom": -1.137, "structure_is_from": "the Materials Project"}, {"formula": "In", "share_of_atoms": 0.044}], "energy_above_that_mixture_meV_per_atom": 42}, "notes_on_the_results": {"notes": ["DFT reaches this structure both by itself and after a learned potential has taken the relaxation's first steps. No distortion of lower symmetry was looked for, except any that an order of spins or orbitals brings, so the crystal may be unstable against one.", "The crystal's relaxation moved far from the starting structure.", "Through its 7 Cl, In1 shares edges with 6 In and 1 Al, and corners with 2 In and 1 Al. Through its 4 Cl, In2 shares edges with 2 In, and corners with 4 In (In–Cl–In 68 to 128°) and 2 Al. Through its 4 Cl, Al shares an edge with 1 In, and corners with 5 In.", "The strongest bonds, judged by their lengths, form chains, and the shortest contact between those is In–Cl at 3.30 Å.", "No moments survive from a start with parallel spins.", "The band gap is direct, at the zone-boundary point k = (0, 1, 0). Here k is in the reciprocal axes of the conventional cell."]}, "run_times": {"relaxation_and_ground_state": ["The learned potential PET-MAD, first guess at the structure, which DFT may not use (20 atoms): 15 s on 4 vCPUs (Intel Xeon).", "r²SCAN+rVV10 single point, 2 runs (20 atoms, spin-polarised): 18 s (16 k-points) and 23 s (3×3×3 k-mesh) on 4 vCPUs (AMD EPYC 9R45).", "r²SCAN+rVV10 relaxation, 3 runs (20 atoms): from 15 s (12 k-points, 2 steps) to 55 s (3×3×3 k-mesh, 10 steps) on 4 vCPUs (AMD EPYC 9R45), summing to 92 s.", "r²SCAN+rVV10 relaxation (20 atoms, 72 k-points, 2 steps): 10 s on 16 vCPUs (AMD EPYC).", "r²SCAN+rVV10 single point with band energies (20 atoms, 24 k-points, bands at 46 k-points): 12 s on 16 vCPUs (AMD EPYC).", "r²SCAN+rVV10 single point with band energies, 2 runs (20 atoms, 24 k-points): 37 s (bands at 11 k-points) and 39 s (bands at 19 k-points) on 4 vCPUs.", "Together these used 21 vCPU-minutes."]}}